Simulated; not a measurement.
{"series": "Responses to fields and strains: HfO2 with 2 Y on cation sites and 2 X on cation sites, in a cell of 32 formula units, stress-free", "what_changes": "the element X", "about": "These values are gathered from the members' own records, and the series may have further members that aren't given here. A pair of members is compared in the methods that have both. The methods disagree on it if two put it in opposite orders, each by more than any stated margin, and it's otherwise too close to tell if one is within that margin. Signs are counted likewise. A percentage is null where the mean size is within the margin. Agreement between methods doesn't show that they're right.", "quantities": [{"quantity": "the polar phase's mean static permittivity", "methods_and_checks": ["DFT, for one domain at 0 K, from structures that the learned potential PET-MAD proposed. Each functional has its own relaxations. Against measurements, the static permittivity of stress-free cells in r²SCAN+rVV10 had errors of −31 to +145% (8 values) in HfO2 and its alloys and −11 to +27% (6 values) in ZrO2 and its alloys."], "members": [{"member": "Nb", "r²SCAN+rVV10": 22.2, "r²SCAN": 23.0, "PBEsol": 23.5, "LDA": 22.2, "HSE06": 22.2}, {"member": "Ta", "r²SCAN+rVV10": 21.6, "r²SCAN": 22.4, "PBEsol": 23.0, "LDA": 21.7, "HSE06": 21.5}, {"member": "V", "r²SCAN+rVV10": 33.7, "r²SCAN": 28.8, "PBEsol": 27.2, "LDA": 26.9, "HSE06": 28.1}, {"member": "P", "r²SCAN+rVV10": 25.8, "r²SCAN": 26.0, "PBEsol": 27.8, "LDA": 26.2}], "agreement": {"margin": 0.3, "all methods": {"on_each_member's_sign": {"agree": 4, "disagree": 0}, "on_each_pair's_order": {"agree": 5, "disagree": 1}}, "r²SCAN against r²SCAN+rVV10": {"on_each_member's_sign": {"agree": 4, "disagree": 0}, "on_each_pair's_order": {"agree": 6, "disagree": 0}, "mean_difference": -0.775, "mean_absolute_difference_as_percent_of_the_mean_size": 6.5, "mean_absolute_difference_in_changes_between_members_as_percent_of_their_mean_size": 44.4}, "PBEsol against r²SCAN+rVV10": {"on_each_member's_sign": {"agree": 4, "disagree": 0}, "on_each_pair's_order": {"agree": 5, "disagree": 1}, "mean_difference": -0.45, "mean_absolute_difference_as_percent_of_the_mean_size": 10.8, "mean_absolute_difference_in_changes_between_members_as_percent_of_their_mean_size": 64.2}, "LDA against r²SCAN+rVV10": {"on_each_member's_sign": {"agree": 4, "disagree": 0}, "on_each_pair's_order": {"agree": 6, "disagree": 0}, "mean_difference": -1.58, "mean_absolute_difference_as_percent_of_the_mean_size": 7.1, "mean_absolute_difference_in_changes_between_members_as_percent_of_their_mean_size": 54.4}, "HSE06 against r²SCAN+rVV10": {"on_each_member's_sign": {"agree": 3, "disagree": 0}, "on_each_pair's_order": {"agree": 3, "disagree": 0}, "mean_difference": -1.9, "mean_absolute_difference_as_percent_of_the_mean_size": 7.4, "mean_absolute_difference_in_changes_between_members_as_percent_of_their_mean_size": 46.3}}}, {"quantity": "the polar phase's e33, in C/m²", "methods_and_checks": ["DFT, for one domain at 0 K, from structures that the learned potential PET-MAD proposed. Each functional has its own relaxations. Signs are for an axis along the polarisation, as counted from the fluorite structure. This quantity wasn't checked against measurements in HfO2 or ZrO2."], "members": [{"member": "Nb", "r²SCAN+rVV10": -1.45, "r²SCAN": -1.34, "PBEsol": -1.38, "LDA": -1.51, "HSE06": -1.34}, {"member": "Ta", "r²SCAN+rVV10": -1.43, "r²SCAN": -1.31, "PBEsol": -1.36, "LDA": -1.5, "HSE06": -1.31}, {"member": "V", "r²SCAN+rVV10": -1.22, "r²SCAN": -1.93, "PBEsol": -1.23, "LDA": -2.19, "HSE06": -1.82}, {"member": "P", "r²SCAN+rVV10": -1.86, "r²SCAN": -1.52, "PBEsol": -1.79, "LDA": -1.86}], "agreement": {"margin": 0.015, "all methods": {"on_each_member's_sign": {"agree": 4, "disagree": 0}, "on_each_pair's_order": {"agree": 2, "disagree": 3, "too_close_to_tell": 1}}, "r²SCAN against r²SCAN+rVV10": {"on_each_member's_sign": {"agree": 4, "disagree": 0}, "on_each_pair's_order": {"agree": 3, "disagree": 3}, "mean_difference": -0.035, "mean_absolute_difference_as_percent_of_the_mean_size": 21.5, "mean_absolute_difference_in_changes_between_members_as_percent_of_their_mean_size": 162.9}, "PBEsol against r²SCAN+rVV10": {"on_each_member's_sign": {"agree": 4, "disagree": 0}, "on_each_pair's_order": {"agree": 6, "disagree": 0}, "mean_difference": 0.05, "mean_absolute_difference_as_percent_of_the_mean_size": 3.7, "mean_absolute_difference_in_changes_between_members_as_percent_of_their_mean_size": 12.4}, "LDA against r²SCAN+rVV10": {"on_each_member's_sign": {"agree": 4, "disagree": 0}, "on_each_pair's_order": {"agree": 2, "disagree": 3, "too_close_to_tell": 1}, "mean_difference": -0.275, "mean_absolute_difference_as_percent_of_the_mean_size": 18.5, "mean_absolute_difference_in_changes_between_members_as_percent_of_their_mean_size": 150.5}, "HSE06 against r²SCAN+rVV10": {"on_each_member's_sign": {"agree": 3, "disagree": 0}, "on_each_pair's_order": {"agree": 1, "disagree": 2}, "mean_difference": -0.123, "mean_absolute_difference_as_percent_of_the_mean_size": 20.2, "mean_absolute_difference_in_changes_between_members_as_percent_of_their_mean_size": 313.0}}}, {"quantity": "the polar phase's d33 with its plane clamped, in pm/V", "methods_and_checks": ["DFT, for one domain at 0 K, from structures that the learned potential PET-MAD proposed. Each functional has its own relaxations. Signs are for an axis along the polarisation, as counted from the fluorite structure. This quantity wasn't checked against measurements in HfO2 or ZrO2."], "members": [{"member": "Nb", "r²SCAN+rVV10": -3.73, "r²SCAN": -3.41, "PBEsol": -3.68, "LDA": -3.9, "HSE06": -3.36}, {"member": "Ta", "r²SCAN+rVV10": -3.65, "r²SCAN": -3.32, "PBEsol": -3.6, "LDA": -3.84, "HSE06": -3.27}, {"member": "V", "r²SCAN+rVV10": -3.36, "r²SCAN": -5.37, "PBEsol": -3.46, "LDA": -7.33, "HSE06": -4.98}, {"member": "P", "r²SCAN+rVV10": -5.64, "r²SCAN": -4.51, "PBEsol": -5.51, "LDA": -5.72}], "agreement": {"margin": 0.05, "all methods": {"on_each_member's_sign": {"agree": 4, "disagree": 0}, "on_each_pair's_order": {"agree": 3, "disagree": 3}}, "r²SCAN against r²SCAN+rVV10": {"on_each_member's_sign": {"agree": 4, "disagree": 0}, "on_each_pair's_order": {"agree": 3, "disagree": 3}, "mean_difference": -0.0575, "mean_absolute_difference_as_percent_of_the_mean_size": 23.1, "mean_absolute_difference_in_changes_between_members_as_percent_of_their_mean_size": 136.3}, "PBEsol against r²SCAN+rVV10": {"on_each_member's_sign": {"agree": 4, "disagree": 0}, "on_each_pair's_order": {"agree": 6, "disagree": 0}, "mean_difference": 0.0325, "mean_absolute_difference_as_percent_of_the_mean_size": 2.0, "mean_absolute_difference_in_changes_between_members_as_percent_of_their_mean_size": 10.0}, "LDA against r²SCAN+rVV10": {"on_each_member's_sign": {"agree": 4, "disagree": 0}, "on_each_pair's_order": {"agree": 3, "disagree": 3}, "mean_difference": -1.1, "mean_absolute_difference_as_percent_of_the_mean_size": 26.9, "mean_absolute_difference_in_changes_between_members_as_percent_of_their_mean_size": 168.9}, "HSE06 against r²SCAN+rVV10": {"on_each_member's_sign": {"agree": 3, "disagree": 0}, "on_each_pair's_order": {"agree": 1, "disagree": 2}, "mean_difference": -0.29, "mean_absolute_difference_as_percent_of_the_mean_size": 22.1, "mean_absolute_difference_in_changes_between_members_as_percent_of_their_mean_size": 540.5}}}, {"quantity": "the tetragonal phase's mean static permittivity", "methods_and_checks": ["DFT, for one domain at 0 K, from structures that the learned potential PET-MAD proposed. Each functional has its own relaxations. Against measurements, the static permittivity of stress-free cells in r²SCAN+rVV10 had errors of −31 to +145% (8 values) in HfO2 and its alloys and −11 to +27% (6 values) in ZrO2 and its alloys."], "members": [{"member": "Nb", "note": "In r²SCAN+rVV10, r²SCAN, PBEsol and HSE06 the tetragonal cell has distorted with the cell's own period, and only 57 to 71% of the Hf and Zr that could have eight bonds keep them. That can halve its permittivity. The other methods are in a less distorted form. In r²SCAN+rVV10 the tetragonal cell would deform if it were wholly free, so its permittivity is only that of a held cell. The other methods weren't tested for that.", "PBEsol": 44.8, "LDA": 44.9, "HSE06": 41.8}, {"member": "Ta", "note": "In r²SCAN+rVV10, r²SCAN, PBEsol and HSE06 the tetragonal cell has distorted with the cell's own period, and only 54 to 64% of the Hf and Zr that could have eight bonds keep them. That can halve its permittivity. The other methods are in a less distorted form. The tetragonal phase's atoms moved further after its cell was relaxed, which leaves a stress of 0.5 GPa in LDA.", "r²SCAN+rVV10": 41.9, "r²SCAN": 54.8, "PBEsol": 45.1, "LDA": 84.2, "HSE06": 41.8}, {"member": "V", "note": "In every method the tetragonal cell has distorted with the cell's own period, and only 54 to 61% of the Hf and Zr that could have eight bonds keep them. That can halve its permittivity. The tetragonal phase's ions don't respond linearly to fields of ±1 MV/cm in r²SCAN+rVV10, so its linear values may hold only for much smaller ones.", "r²SCAN+rVV10": 39.6, "r²SCAN": 37.9, "PBEsol": 41.4, "LDA": 37.1, "HSE06": 36.2}, {"member": "P", "note": "In every method the tetragonal cell has distorted with the cell's own period, and only 46 to 54% of the Hf and Zr that could have eight bonds keep them. That can halve its permittivity.", "r²SCAN+rVV10": 30.7, "r²SCAN": 30.7, "PBEsol": 32.1, "LDA": 33.5, "HSE06": 29.5}]}, {"quantity": "the monoclinic phase's mean static permittivity", "methods_and_checks": ["DFT, for one domain at 0 K, from structures that the learned potential PET-MAD proposed. Each functional has its own relaxations. Against measurements, the static permittivity of stress-free cells in r²SCAN+rVV10 had errors of −31 to +145% (8 values) in HfO2 and its alloys and −11 to +27% (6 values) in ZrO2 and its alloys."], "members": [{"member": "Nb", "r²SCAN+rVV10": 18.3, "r²SCAN": 18.7, "PBEsol": 19.3, "LDA": 18.3, "HSE06": 18.1}, {"member": "Ta", "r²SCAN+rVV10": 17.9, "r²SCAN": 18.3, "PBEsol": 18.8, "LDA": 18.0, "HSE06": 17.6}, {"member": "V", "r²SCAN+rVV10": 19.8, "r²SCAN": 20.1, "PBEsol": 21.2, "LDA": 23.7, "HSE06": 19.4}, {"member": "P", "r²SCAN+rVV10": 17.0, "r²SCAN": 17.5, "PBEsol": 17.9, "LDA": 16.8, "HSE06": 17.1}], "agreement": {"margin": 0.2, "all methods": {"on_each_member's_sign": {"agree": 4, "disagree": 0}, "on_each_pair's_order": {"agree": 6, "disagree": 0}}, "r²SCAN against r²SCAN+rVV10": {"on_each_member's_sign": {"agree": 4, "disagree": 0}, "on_each_pair's_order": {"agree": 6, "disagree": 0}, "mean_difference": 0.4, "mean_absolute_difference_as_percent_of_the_mean_size": 2.2, "mean_absolute_difference_in_changes_between_members_as_percent_of_their_mean_size": 6.8}, "PBEsol against r²SCAN+rVV10": {"on_each_member's_sign": {"agree": 4, "disagree": 0}, "on_each_pair's_order": {"agree": 6, "disagree": 0}, "mean_difference": 1.05, "mean_absolute_difference_as_percent_of_the_mean_size": 5.8, "mean_absolute_difference_in_changes_between_members_as_percent_of_their_mean_size": 18.2}, "LDA against r²SCAN+rVV10": {"on_each_member's_sign": {"agree": 4, "disagree": 0}, "on_each_pair's_order": {"agree": 6, "disagree": 0}, "mean_difference": 0.95, "mean_absolute_difference_as_percent_of_the_mean_size": 5.8, "mean_absolute_difference_in_changes_between_members_as_percent_of_their_mean_size": 140.9}, "HSE06 against r²SCAN+rVV10": {"on_each_member's_sign": {"agree": 4, "disagree": 0}, "on_each_pair's_order": {"agree": 6, "disagree": 0}, "mean_difference": -0.2, "mean_absolute_difference_as_percent_of_the_mean_size": 1.4, "mean_absolute_difference_in_changes_between_members_as_percent_of_their_mean_size": 18.2}}}]}